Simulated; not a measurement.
{"formula": "C8H14N6S2Zn", "space_group": "P-1", "property": "spin–orbit splittings at the band edges", "method": {"name": "r²SCAN with spin–orbit coupling", "program": "dft", "known_error": "In our tests on 11 semiconductors with no atom heavier than tellurium, r²SCAN's split-off energies were typically 5% under the measured ones (in Carrier and Wei, arXiv:cond-mat/0403409), while its gaps are usually too narrow, and its spin splittings have had only one test against measurement (Sakano et al., arXiv:1205.3005)."}, "notes": ["The bands, and so the gap, were made self-consistent with spin–orbit coupling, with no atom moved.", "The crystal has an inversion, which with time reversal keeps every level twofold, so no band's spins are split.", "Coordinates of k are in the reciprocal axes of the conventional cell."], "caution": "The crystal's structure or ground state is in some doubt; see the notes after the results.", "values": {"r²SCAN_gap_without_the_coupling_eV": 1.83, "r²SCAN_gap_with_the_coupling_eV": 1.84, "valence_top_at": "near k = (−0.5, 0.25, 0.58)", "conduction_bottom_at": "zone-boundary point k = (0, 0.5, 0)", "valence_spin_splitting_meV": 0, "valence_spin_splitting_coefficient_α_eV_Å": 0, "conduction_spin_splitting_meV": 0, "conduction_spin_splitting_coefficient_α_eV_Å": 0}, "structure": {"cell": {"a": 7.24, "b": 9.646, "c": 9.896, "alpha": 98.47, "beta": 106.35, "gamma": 105.65}, "sites": [["Zn", "2i", 0.0555, 0.3654, 0.0632], ["C", "2i", 0.0639, 0.8847, 0.1793], ["C", "2i", 0.1267, 0.1099, 0.9207], ["C", "2i", 0.1688, 0.9838, 0.3278], ["C", "2i", 0.2238, -0.0025, 0.8873], ["C", "2i", 0.2681, 0.7247, 0.6312], ["C", "2i", 0.3105, 0.2472, 0.6481], ["C", "2i", 0.3805, 0.6829, 0.1403], ["C", "2i", 0.4024, 0.3124, 0.2712], ["N", "2i", 0.1384, 0.7881, 0.1283], ["N", "2i", 0.2005, 0.2094, 0.0432], ["N", "2i", 0.3202, 0.7819, 0.2071], ["N", "2i", 0.3713, 0.2188, 0.1477], ["N", "2i", 0.424, 0.6611, 0.6196], ["N", "2i", 0.4377, 0.3287, 0.7944], ["H", "2i", 0.1113, 0.8932, 0.8176], ["H", "2i", 0.0983, 0.067, 0.3492], ["H", "2i", 0.1364, 0.6731, 0.5324], ["H", "2i", 0.1836, 0.2893, 0.6155], ["H", "2i", 0.1684, 0.9172, 0.4084], ["H", "2i", 0.2236, 0.7041, 0.7248], ["H", "2i", 0.2515, 0.1284, 0.6408], ["H", "2i", 0.3083, 0.9772, 0.9882], ["H", "2i", 0.3343, 0.0374, 0.8339], ["H", "2i", 0.3286, 0.039, 0.343], ["H", "2i", 0.3213, 0.8448, 0.6431], ["H", "2i", 0.3963, 0.2622, 0.5736], ["H", "2i", 0.3966, 0.5877, 0.5256], ["H", "2i", 0.3971, 0.4072, 0.8475], ["S", "2i", 0.2398, 0.5567, 0.9684], ["S", "2i", 0.2315, 0.3992, 0.3083]], "relaxed_in": "r²SCAN+rVV10", "starting_structure": "a measured one from the Crystallography Open Database"}, "ground_state": {"method": "r²SCAN+rVV10", "program": "dft", "energy_above_hull_meV_per_atom": 213, "magnetic_order": "none"}, "notes_on_the_results": {"notes": ["Without the coupling, neither edge is a threefold level that lies clear of the other bands, so no split-off energy is given.", "The remaining notes are on the crystal's structure and ground state.", "Its volume ends 5% smaller than in the measured structure from which it began. The calculation leaves out thermal and zero-point expansion.", "In our tests on crystals of molecules, so narrow a gap in r²SCAN+rVV10 was typically 25 to 40% narrower than HSE06's, which may itself be too narrow."]}, "run_times": {"this_property": ["r²SCAN single point, 2 runs (62 atoms): 8 s (18 k-points) and 23 s (72 k-points) on 16 vCPUs (AMD EPYC).", "r²SCAN single point with band energies, 2 runs (62 atoms, 18 k-points): 24 s (bands at 77 k-points) and 24 s (bands at 54 k-points) on 16 vCPUs (AMD EPYC).", "r²SCAN+SOC single point with band energies (62 atoms, 18 k-points, with a search for the band edges over many further k-points): 32 s on 16 vCPUs (Intel Xeon).", "Together these used 30 vCPU-minutes."]}}